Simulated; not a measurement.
{"formula": "KSrF4", "space_group": "I4_1/amd", "property": "magnetic ground state among collinear orders", "method": {"name": "r²SCAN", "program": "dft", "known_error": "On oxides and halides that come out as metals without a U in our tests, it told rightly whether a magnet has a net moment or is an antiferromagnet in 25 of 44, and gave moments to 32 of 38 that have no magnetic order. Its competing phases and elements may have used any of our builds. Put on one zero, their energies agreed within 0.13 meV per atom in nine of ten, but about one magnetic run in fifty ended in another state."}, "notes": ["The moments are spins alone, and a site's is that within a sphere whose radius is about 0.4 of its atom's shortest bond.", "r²SCAN can give a metal moments that are too large, or that the real one lacks, and can choose the wrong order."], "caution": "Some of these results are doubtful; see the notes after them.", "structure": {"origin_choice": 2, "cell": {"a": 6.369, "c": 10.152}, "sites": [["K", "4a", 0, 0.75, 0.125], ["Sr", "4b", 0, 0.25, 0.375], ["F", "16f", 0.2732, 0, 0]], "relaxed_in": "r²SCAN", "starting_structure": "a calculated one from the Alexandria database"}, "values": {"magnetic_order": "ferromagnetic", "kind_of_order_is_decided_in_this_method": false, "net_moment_μB_per_formula_unit": 1.0, "magnetisation_T": 0.11, "site_moments_μB": {"F": 0.26}, "spin_polarisation_at_fermi_level_percent": -100, "whole_band_gap_of_the_insulating_spin_eV": 7.99, "list_of_orders": [{"order": "parallel spins", "energy_meV_per_magnetic_atom": 0}, {"order": "spins opposed in none of the F–F pairs at 2.55 Å, all at 2.89 Å and none at 4.30 Å", "energy_meV_per_magnetic_atom": 0.1}, {"order": "spins opposed in none of the F–F pairs at 2.55 Å, half at 2.89 Å and half at 4.30 Å", "energy_meV_per_magnetic_atom": 0.7}, {"order": "spins opposed in none of the F–F pairs at 2.55 Å, half at 2.89 Å and all at 4.30 Å", "energy_meV_per_magnetic_atom": 1.0}]}, "ground_state": {"method": "r²SCAN", "program": "dft", "energy_above_hull_meV_per_atom": 96}, "notes_on_the_results": {"notes": ["By their coarse meshes of k-points, the list's energies can be several meV off.", "The polarisation is averaged over about 0.1 eV, and is negative since it favours the minority spin.", "The magnetic order is undecided, since the lowest states are too close to rank with confidence. One of them has opposed spins and no net moment, and the values are for another.", "This is the lowest state found from 29 collinear starts. The list's distances and energies, per F, are from rougher runs with fewer k-points, on the structure relaxed from parallel spins. With the full k-points, and relaxed only where that promised a gain, the best other state of short period lies 0.6 meV per F higher. An order that turns over less often, as with two layers up and two down, or unevenly, as with one spin in four, lies closer to parallel spins, at +0.5 meV per F with the full k-points, but isn't counted as the best other state. The list leaves out further states, from +28 up.", "It is a half-metal, with its gap in the majority spin. The crystal's carriers and moments are those of holes in its anions' p bands. A functional without exact exchange spreads such holes too far, and so can a hybrid on the same symmetric structure. A real crystal would probably trap them, on single anions or in bonds between two, and not be a magnetic metal."]}}